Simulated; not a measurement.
{"formula": "Rh2Pt", "space_group": "Pnma", "property": "plasma frequency and Fermi velocity", "method": {"name": "r²SCAN", "program": "The DFT code and BoltzTraP2 26.3.1", "known_error": "In our tests on 28 metals, its plasma frequencies missed the measured ones by 13% in the median and were mostly too high, most of all in the magnets Fe and FeSn, at 1.7 and 2.6 times the measured."}, "caution": "Some of these results are doubtful; see the notes after them.", "structure": {"cell": {"a": 5.442, "b": 3.846, "c": 8.161}, "sites": [["Rh", "4c", 0.1236, 0.25, 0.0826], ["Rh", "4c", 0.1244, 0.25, 0.7528], ["Pt", "4c", 0.1264, 0.25, 0.4147]], "relaxed_in": "r²SCAN", "starting_structure": "a calculated one from the Open Quantum Materials Database"}, "values": {"plasma_frequency_eV": null, "rms_fermi_velocity_1e5_m_per_s": null, "resistivity_times_mean_free_path_1e-16_ohm_m2": null}, "ground_state": {"method": "r²SCAN", "program": "dft", "energy_above_hull_meV_per_atom": 3, "magnetic_order": "none"}, "notes_on_the_results": {"notes": ["The sums over the Fermi surface are at 300 K, without spin–orbit coupling. The plasma frequency is Drude's, unscreened. All electrons are taken to have one mean free path λ, which isn't calculated. Correlations that make electrons heavier are left out. The figures below failed a check, so they are only a guide, and aren't given as values.", "The plasma frequency is 7.77 eV along a, 7.64 along b and 7.29 along c, with a root mean square of 7.57. The root-mean-square velocity is 4.54 × 10⁵ m/s. On their own k-mesh, these sums have 1.51 states per eV and atom at the Fermi level.", "The resistivity times λ is 4.08 × 10⁻¹⁶ Ω m² along a, 4.16 along b and 4.43 along c, with a harmonic mean of 4.22.", "These figures aren't quite converged: between the two densest k-meshes that were used, the lowest, the middle and the highest plasma frequency differ by 0.40, 0.44 and 0.43 eV, and their root mean square by 6%.", "These figures fail our check of the slopes at some points, where the interpolated ones are about 12% too shallow."]}, "run_times": {"this_property": ["r²SCAN single point with band energies, 29 runs (12 atoms, 280 k-points): from 11 s (bands at 210 k-points) to 33 s (bands at 320 k-points) on 16 vCPUs (AMD EPYC), summing to 12 min.", "BoltzTraP2, band interpolation and Boltzmann transport, 4 runs (12 atoms, 16 bands): from 5 s (88 irreducible k-points) to 17 s (1,350 irreducible k-points) on 4 vCPUs (Intel Xeon), summing to 36 s.", "BoltzTraP2, band interpolation and Boltzmann transport, 2 runs (12 atoms, 16 bands): 48 s (3,621 irreducible k-points) and 5.9 min (10,080 irreducible k-points) on 32 vCPUs (Intel Xeon).", "Together these used 6.8 vCPU-hours."]}}